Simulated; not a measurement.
{"formula": "Y4GeAs2S", "space_group": "P2/m", "property": "plasma frequency and Fermi velocity", "method": {"name": "r²SCAN", "program": "The DFT code and BoltzTraP2 26.3.1", "known_error": "In our tests on 28 metals, its plasma frequencies missed the measured ones by 13% in the median and were mostly too high, most of all in the magnets Fe and FeSn, at 1.7 and 2.6 times the measured."}, "notes": ["BoltzTraP2 interpolated the bands from 793 irreducible k-points. The sums over the Fermi surface are at 300 K, without spin–orbit coupling. The plasma frequency is Drude's, unscreened. All electrons are taken to have one mean free path λ, which isn't calculated. Correlations that make electrons heavier are left out."], "values": {"plasma_frequency_eV": 2.01, "rms_fermi_velocity_1e5_m_per_s": 5.71, "resistivity_times_mean_free_path_1e-16_ohm_m2": 73.3, "lowest_plasma_frequency_eV": 1.79, "highest_plasma_frequency_eV": 2.14, "resistivity_times_mean_free_path_along_best_axis_1e-16_ohm_m2": 63.9, "resistivity_times_mean_free_path_along_worst_axis_1e-16_ohm_m2": 89.0}, "structure": {"cell": {"a": 7.076, "b": 4.083, "c": 7.077, "beta": 109.31}, "sites": [["Y", "2m", 0.2503, 0, 0.7542], ["Y", "2n", 0.2483, 0.5, 0.2489], ["Ge", "1a", 0, 0, 0], ["As", "1e", 0.5, 0.5, 0], ["As", "1g", 0.5, 0, 0.5], ["S", "1f", 0, 0.5, 0.5]], "relaxed_in": "r²SCAN", "starting_structure": "a calculated one from the Alexandria database"}, "ground_state": {"method": "r²SCAN", "program": "dft", "energy_above_hull_meV_per_atom": 14, "magnetic_order": "none"}, "notes_on_the_results": {"notes": ["The plasma frequency is 2.14 eV at 5° from [10−1], 2.09 along b and 1.79 at 5° from [101], with a root mean square of 2.01. On their own k-mesh, these sums have 0.11 states per eV and atom at the Fermi level.", "The resistivity times λ is 63.9 × 10⁻¹⁶ Ω m² along b, 71.3 at 8° from [10−1] and 89.0 at 8° from [101], with a harmonic mean of 73.3."]}, "run_times": {"this_property": ["r²SCAN single point with band energies, 5 runs (8 atoms, 240 k-points): from 10 s (bands at 113 k-points) to 18 s (bands at 793 k-points) on 16 vCPUs (AMD EPYC), summing to 63 s.", "BoltzTraP2, band interpolation and Boltzmann transport, 3 runs (8 atoms, 5 bands): from 4 s (113 irreducible k-points) to 6 s (793 irreducible k-points) on 4 vCPUs (AMD EPYC), summing to 14 s.", "Together these used 18 vCPU-minutes."]}}